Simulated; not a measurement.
{"material": "amorphous SiO₂/largely crystalline HfO₂ with an oxide layer of 50% Mg and 50% Th", "family": "dipole layers between amorphous silica and largely crystalline hafnia", "design": {"dopant": "Th", "codopant": "Mg", "share": 50}, "added_cations_1e14_per_cm2": {"Mg": 3.63, "Th": 3.63}, "method": "Learned potentials made this structure. NEP89 quenched the two films, and PET-MAD relaxed them, and then, with every mass set to 25 u, melted the middle of the stack at 5000 K, held it at 3200 K for 4.5 ps, cooled it to 1400 K in 9 ps and then to 100 K, and relaxed it. r²SCAN at 500 eV (PAW, Γ point, dipole correction) then relaxed it for up to 12 steps, towards 0.12 eV/Å. Atoms tagged 0 stayed where the potentials put them, and those tagged 2 moved as one body. The undoped stacks' and crystalline oxides' values were calculated beforehand in the DFT code, with the same PAW files. A threshold shift is the vacuum step of a blank, which is the same stack with a layer of HfO₂, less this stack's.", "check_against_measurements": "This method missed its check: for six elements, differences between mean shifts were 0.32 V off, where 0.25 was allowed and predicting no change gives 0.44. That supports a large change's direction, and not its size. The other quantities are unchecked. No measured shift was compared for Th.", "limits": "There is no silicon channel, gate metal or fixed charge, and the layer was put at the interface by hand. The potentials have no explicit long-range electrostatics. PET-MAD's energies favour large dipoles more than r²SCAN's do, so it probably exaggerates differences between layers. The slab's free faces can set its gap. The melt's height is fixed by an assumed volume for each oxide, which the added thickness mostly repeats.", "note": "This is one small glass. Its step scatters from glass to glass by 0.6 to 1.2 V, depending on the layer, so only the mean of many is a prediction. A state's shares are as the DFT code divides it among the atoms, and another division would give other shares.", "zero_of_the_shifts": "The blank only adds HfO₂ to HfO₂, which should shift nothing, yet its vacuum step lies 0.26 ± 0.05 V from that of the stack with no layer, for an unknown cause. So the zero of these shifts is unsure by about that much, and those from the blank were mostly more negative than the measured ones.", "threshold_shift_of_all_cells_V": {"mean": -0.279, "standard_error": 0.066, "cells": 128, "mean_from_the_stack_with_no_layer": -0.014}, "r2SCAN": {"vacuum_step_hafnia_less_silica_eV": -0.776, "slab_gap_eV": 4.42, "highest_filled_state_shares": {"O": 0.95, "Si": 0.0, "Hf": 0.05, "Th": 0.01, "Mg": 0.0}, "lowest_empty_state_shares": {"O": 0.43, "Si": 0.01, "Hf": 0.51, "Th": 0.03, "Mg": 0.02}, "threshold_shift_V": -0.278, "largest_force_left_eV_per_angstrom": 0.055, "dopants": {"Mg": {"effective_coordination_number": 3.62, "oxygen_bond_angstrom": 1.994, "share_of_its_oxygens_on_Si": 0.6, "share_of_its_oxygens_on_Hf": 0.4}, "Th": {"effective_coordination_number": 6.01, "oxygen_bond_angstrom": 2.353, "share_of_its_oxygens_on_Si": 0.27, "share_of_its_oxygens_on_Hf": 0.73}}, "Si_O_Si_bridges": 41, "oxygens_on_one_Si": 14, "O_O_bonds": 0}, "structure_from_the_learned_potentials": {"cell_angstrom": [10.5, 10.5, 29.0], "elements": "O Si O O O Si Si Si Si O O Si O O Si O O Si O O O Si O O O O O Si Si Si O O O O O Si O Si O Si O O O Si Si O O O Si Si O O Si O Si O O O O O O Si O O Si O O O O O O Si Hf O O Hf O Hf O Hf O O Hf O Hf O O O O O Hf Hf Hf O O Hf O O O Hf O Hf O Hf O O O O Hf Hf Hf Hf O Hf O O O Hf O O O O O Hf O Hf O O O O Hf O O O O Hf O O O O O Hf O O Th O Mg Th O Th O O Mg O O Mg O O O O O O Mg Th", "tags": "00010110100001111010110111100011010001011100000110011110100001100101011122221121112222111111222122112222111122111222211221212211111221112122221111111111111111111111", "positions_angstrom": [[9.705, 2.914, 5.296], [5.353, 4.503, 6.707], [2.316, 9.972, 5.821], [6.884, 2.674, 9.831], [0.91, 6.389, 7.637], [1.209, 2.355, 15.172], [5.452, 8.772, 11.05], [0.956, 6.766, 6.037], [4.757, 5.488, 15.423], [6.154, 0.969, 7.902], [7.594, 1.298, 5.734], [10.492, 2.656, 8.446], [0.578, 3.699, 7.351], [8.681, 6.303, 10.346], [8.638, 5.314, 11.685], [4.627, 1.086, 17.87], [2.82, 2.569, 15.635], [9.18, 1.547, 6.073], [5.337, 10.012, 10.008], [6.654, 5.392, 6.328], [2.048, 2.34, 11.141], [4.251, 2.522, 14.765], [1.204, 1.643, 8.824], [8.936, 9.245, 12.328], [6.461, 7.668, 10.361], [0.07, 8.708, 15.185], [8.362, 3.692, 11.686], [7.882, 5.614, 7.333], [3.874, 9.891, 6.357], [2.011, 6.292, 8.822], [9.262, 6.428, 15.854], [8.468, 9.016, 9.688], [5.508, 2.968, 6.19], [5.99, 5.901, 16.497], [10.183, 0.298, 5.723], [0.75, 9.684, 6.286], [4.953, 0.424, 5.655], [7.879, 7.509, 9.586], [9.308, 1.839, 7.671], [2.427, 1.902, 12.702], [2.462, 10.289, 10.026], [4.26, 7.762, 11.48], [0.666, 5.363, 5.214], [6.073, 1.426, 6.337], [3.725, 6.947, 6.52], [9.153, 5.271, 6.488], [5.13, 4.514, 8.328], [1.919, 5.231, 9.981], [8.336, 2.552, 10.538], [10.303, 4.247, 6.03], [4.221, 5.457, 6.062], [9.833, 3.136, 9.852], [2.454, 1.401, 9.829], [5.959, 9.407, 12.446], [6.313, 4.208, 9.453], [3.804, 10.355, 7.922], [0.139, 9.926, 10.494], [2.442, 7.147, 5.584], [4.506, 8.368, 6.282], [0.769, 9.697, 7.92], [0.193, 8.203, 5.82], [1.218, 9.39, 9.441], [3.799, 2.606, 13.171], [7.91, 7.113, 7.984], [4.909, 0.551, 8.871], [1.613, 7.802, 9.706], [7.689, 4.542, 8.554], [3.994, 1.79, 9.475], [3.37, 6.848, 8.116], [2.459, 0.319, 12.866], [3.405, 5.573, 16.329], [9.081, 9.929, 10.899], [0.967, 6.507, 23.347], [0.959, 2.505, 21.779], [0.967, 5.03, 21.963], [4.465, 1.253, 23.36], [0.878, 8.824, 18.082], [7.505, 7.36, 16.459], [2.716, 5.356, 23.779], [1.633, 9.565, 14.248], [6.124, 1.193, 19.907], [6.278, 3.699, 20.133], [6.214, 3.916, 22.253], [6.217, 0.105, 23.786], [0.963, 1.25, 23.359], [7.963, 10.283, 21.965], [9.682, 1.049, 20.07], [7.74, 3.349, 17.983], [7.451, 8.073, 14.611], [10.196, 5.433, 12.192], [6.312, 4.762, 18.397], [4.396, 2.335, 19.621], [7.965, 6.506, 23.35], [4.462, 7.754, 21.772], [0.965, 10.285, 21.958], [0.95, 2.274, 19.682], [2.714, 2.547, 23.734], [7.96, 2.506, 21.774], [1.266, 8.06, 12.941], [9.709, 10.164, 18.598], [6.217, 7.796, 23.727], [7.964, 1.254, 23.358], [4.466, 10.281, 21.971], [2.715, 3.914, 22.258], [3.211, 9.24, 15.37], [0.087, 3.295, 15.792], [2.72, 1.153, 19.583], [9.86, 6.354, 19.857], [6.215, 9.168, 22.255], [9.714, 9.171, 22.244], [6.058, 10.247, 18.388], [2.698, 4.892, 18.094], [1.112, 0.736, 15.374], [4.466, 6.501, 23.354], [2.709, 7.799, 23.725], [9.707, 2.55, 23.736], [7.961, 7.756, 21.765], [1.08, 7.461, 19.627], [4.495, 3.859, 18.179], [9.716, 5.361, 23.777], [4.464, 5.03, 21.964], [2.931, 6.387, 19.428], [9.715, 7.801, 23.715], [4.438, 7.755, 19.714], [4.462, 2.502, 21.774], [2.714, 9.167, 22.25], [4.318, 8.985, 18.172], [2.722, 3.667, 20.129], [0.974, 6.161, 17.796], [8.607, 8.388, 17.906], [8.183, 7.339, 19.681], [9.716, 0.106, 23.775], [6.215, 5.354, 23.778], [7.976, 5.967, 18.097], [4.885, 6.43, 14.118], [7.952, 2.169, 19.674], [2.71, 0.104, 23.778], [7.951, 0.576, 18.201], [7.964, 5.033, 21.962], [0.967, 7.755, 21.761], [6.212, 2.547, 23.729], [9.713, 3.918, 22.258], [6.274, 8.949, 20.009], [1.21, 2.626, 13.513], [2.643, 10.464, 17.558], [5.045, 3.897, 15.076], [2.392, 7.539, 11.524], [9.474, 7.476, 13.602], [5.973, 4.968, 10.78], [9.767, 4.526, 17.555], [0.643, 0.967, 18.047], [6.024, 6.437, 19.52], [5.707, 6.17, 12.27], [9.702, 8.86, 20.153], [6.362, 9.141, 16.631], [0.14, 7.589, 16.725], [7.701, 6.068, 12.75], [1.261, 3.52, 18.09], [9.694, 3.55, 19.903], [5.057, 1.133, 14.94], [2.646, 8.809, 20.187], [8.588, 1.001, 10.88], [0.792, 4.139, 11.172], [5.436, 9.417, 14.566]]}, "structure_after_r2SCAN": {"cell_angstrom": [10.5, 10.5, 29.0], "elements": "O Si O O O Si Si Si Si O O Si O O Si O O Si O O O Si O O O O O Si Si Si O O O O O Si O Si O Si O O O Si Si O O O Si Si O O Si O Si O O O O O O Si O O Si O O O O O O Si Hf O O Hf O Hf O Hf O O Hf O Hf O O O O O Hf Hf Hf O O Hf O O O Hf O Hf O Hf O O O O Hf Hf Hf Hf O Hf O O O Hf O O O O O Hf O Hf O O O O Hf O O O O Hf O O O O O Hf O O Th O Mg Th O Th O O Mg O O Mg O O O O O O Mg Th", "tags": "00010110100001111010110111100011010001011100000110011110100001100101011122221121112222111111222122112222111122111222211221212211111221112122221111111111111111111111", "positions_angstrom": [[9.705, 2.914, 5.296], [5.353, 4.503, 6.707], [2.316, 9.972, 5.821], [6.892, 2.703, 9.866], [0.91, 6.389, 7.637], [1.383, 2.501, 15.129], [5.454, 8.771, 11.033], [0.956, 6.766, 6.037], [4.984, 5.619, 15.414], [6.154, 0.969, 7.902], [7.594, 1.298, 5.734], [10.492, 2.656, 8.446], [0.578, 3.699, 7.351], [8.736, 6.337, 10.324], [8.724, 5.38, 11.687], [4.905, 1.233, 17.888], [2.994, 2.721, 15.563], [9.18, 1.547, 6.073], [5.352, 10.02, 10.003], [6.654, 5.392, 6.328], [2.105, 2.388, 11.112], [4.42, 2.661, 14.689], [1.204, 1.643, 8.824], [8.966, 9.271, 12.313], [6.497, 7.683, 10.367], [0.216, 8.876, 15.192], [8.414, 3.759, 11.688], [7.882, 5.614, 7.333], [3.874, 9.891, 6.357], [2.011, 6.292, 8.822], [9.489, 6.567, 15.854], [8.476, 9.055, 9.673], [5.508, 2.968, 6.19], [6.242, 6.004, 16.472], [10.183, 0.298, 5.723], [0.75, 9.684, 6.286], [4.953, 0.424, 5.655], [7.91, 7.535, 9.58], [9.308, 1.839, 7.671], [2.562, 2.014, 12.667], [2.468, 10.297, 10.027], [4.265, 7.75, 11.41], [0.666, 5.363, 5.214], [6.073, 1.426, 6.337], [3.725, 6.947, 6.52], [9.153, 5.271, 6.488], [5.13, 4.514, 8.328], [1.934, 5.225, 9.971], [8.352, 2.598, 10.56], [10.303, 4.247, 6.03], [4.221, 5.457, 6.062], [9.844, 3.154, 9.846], [2.462, 1.408, 9.822], [5.955, 9.382, 12.439], [6.316, 4.231, 9.467], [3.804, 10.355, 7.922], [0.144, 9.964, 10.476], [2.442, 7.147, 5.584], [4.506, 8.368, 6.282], [0.769, 9.697, 7.92], [0.193, 8.203, 5.82], [1.223, 9.4, 9.442], [3.941, 2.734, 13.096], [7.91, 7.113, 7.984], [4.909, 0.551, 8.871], [1.607, 7.807, 9.702], [7.689, 4.542, 8.554], [4.001, 1.793, 9.458], [3.37, 6.848, 8.116], [2.58, 0.435, 12.848], [3.65, 5.719, 16.339], [9.09, 9.966, 10.892], [1.254, 6.654, 23.351], [1.245, 2.652, 21.783], [1.254, 5.177, 21.967], [4.752, 1.4, 23.364], [1.162, 8.98, 18.08], [7.737, 7.502, 16.483], [3.003, 5.503, 23.784], [1.794, 9.697, 14.266], [6.408, 1.34, 19.929], [6.56, 3.85, 20.134], [6.501, 4.063, 22.257], [6.504, 0.252, 23.79], [1.25, 1.397, 23.363], [8.25, 10.43, 21.969], [9.967, 1.195, 20.078], [8.023, 3.508, 17.993], [7.63, 8.164, 14.623], [10.287, 5.49, 12.17], [6.573, 4.902, 18.396], [4.678, 2.488, 19.626], [8.252, 6.653, 23.354], [4.748, 7.9, 21.776], [1.252, 10.432, 21.962], [1.232, 2.427, 19.684], [3.0, 2.694, 23.738], [8.247, 2.653, 21.778], [1.371, 8.182, 12.961], [9.989, 10.327, 18.597], [6.504, 7.943, 23.731], [8.251, 1.401, 23.362], [4.753, 10.428, 21.975], [3.002, 4.061, 22.262], [3.385, 9.396, 15.389], [0.293, 3.459, 15.777], [3.001, 1.315, 19.599], [10.137, 6.509, 19.862], [6.501, 9.315, 22.259], [10.001, 9.318, 22.248], [6.339, 10.404, 18.414], [2.96, 5.047, 18.105], [1.256, 0.89, 15.317], [4.752, 6.648, 23.359], [2.995, 7.946, 23.729], [9.994, 2.697, 23.74], [8.247, 7.903, 21.769], [1.357, 7.614, 19.632], [4.758, 4.011, 18.184], [10.003, 5.508, 23.781], [4.751, 5.177, 21.968], [3.201, 6.55, 19.427], [10.002, 7.948, 23.719], [4.716, 7.897, 19.729], [4.748, 2.649, 21.778], [3.0, 9.314, 22.254], [4.618, 9.132, 18.187], [3.003, 3.824, 20.132], [1.226, 6.32, 17.787], [8.923, 8.526, 17.891], [8.468, 7.498, 19.687], [10.003, 0.253, 23.779], [6.502, 5.501, 23.782], [8.228, 6.123, 18.111], [5.07, 6.597, 14.135], [8.238, 2.322, 19.683], [2.997, 0.251, 23.782], [8.227, 0.723, 18.216], [8.251, 5.18, 21.966], [1.254, 7.902, 21.765], [6.499, 2.694, 23.733], [10.0, 4.065, 22.263], [6.569, 9.09, 20.017], [1.359, 2.781, 13.469], [2.929, 10.58, 17.609], [5.23, 4.033, 15.002], [2.407, 7.556, 11.52], [9.623, 7.567, 13.62], [5.991, 5.011, 10.783], [10.028, 4.687, 17.556], [0.935, 1.117, 18.053], [6.264, 6.578, 19.509], [5.823, 6.248, 12.273], [9.979, 9.018, 20.152], [6.639, 9.28, 16.654], [0.339, 7.772, 16.747], [7.807, 6.152, 12.748], [1.52, 3.688, 18.097], [9.969, 3.698, 19.901], [5.208, 1.265, 14.877], [2.919, 8.971, 20.178], [8.607, 1.044, 10.905], [0.85, 4.145, 11.205], [5.64, 9.517, 14.601]]}, "run_times": ["melt and quench of 2 cells with the learned potential PET-MAD, 64 runs (164 atoms): 2,047 to 6,307 s each on 4 vCPUs (AMD EPYC, Intel Xeon).", "r²SCAN relaxation, 128 runs (164 atoms): 174 to 1,179 s each on 16 vCPUs (AMD EPYC, Intel Xeon).", "HSE06 single point, 4 runs (164 atoms): 700 to 747 s each on 16 vCPUs (AMD EPYC)."]}